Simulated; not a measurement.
{"formula": "CoAl3O6", "space_group": "R3", "property": "dielectric response", "method": {"name": "r²SCAN+U (U = 2.3 eV on Co) perturbation theory, at 0 K", "program": "dft", "known_error": "In our tests against measurements, in r²SCAN without a U, electronic permittivities under 5, in transition metals' compounds, were typically 10% off (4 crystals), and static ones under 20 were 4% off (85, mostly measured at room temperature)."}, "notes": ["The indices and the reflectance, at normal incidence, hold well below the gap and above the vibrations, and the polarisability is by Clausius and Mossotti's relation. A single permittivity is a mean over directions, and the single index and the reflectance follow from the mean electronic permittivity. The principal indices are listed lowest first, and the birefringence is their spread.", "Tensors have x along a and y in the plane of a and b, and a Born tensor is that of the atom at its site's listed position, with a row for each direction of the field. An element's sites are numbered in the structure's order.", "The listed frequencies are harmonic, at Γ and transverse, with each degenerate set given once. Stability away from Γ wasn't calculated.", "The static permittivity is for a cell that keeps its shape, so it leaves out any part from a piezoelectric strain.", "The remaining notes are on the crystal's structure and ground state.", "In a compound of low-spin Fe, Co or Ni without moments, the gap in r²SCAN+U can be too wide as well as too narrow."], "caution": "Some of these results are doubtful; see the notes after them.", "values": {"static_permittivity": 9.62, "electronic_permittivity": 4.02, "ionic_permittivity": 5.59, "refractive_index": 2.01, "principal_refractive_indices": [2.001, 2.008, 2.008], "birefringence": 0.007, "reflectance_below_the_gap": 0.112, "electronic_polarisability_Å3_per_formula_unit": 10.2, "static_permittivity_tensor": [[9.12, 0, 0], [0, 9.12, 0], [0, 0, 10.6]], "electronic_permittivity_tensor": [[4.03, 0, 0], [0, 4.03, 0], [0, 0, 4.0]], "born_charges_e": [{"site": "Co", "mean": 2.24, "tensor": [[2.29, -0.03, 0], [0.03, 2.29, 0], [0, 0, 2.16]]}, {"site": "Al1", "mean": 3.09, "tensor": [[2.86, -0.28, 0], [0.28, 2.86, 0], [0, 0, 3.54]]}, {"site": "Al2", "mean": 3.31, "tensor": [[3.18, 0.64, 0], [-0.64, 3.18, 0], [0, 0, 3.56]]}, {"site": "Al3", "mean": 2.93, "tensor": [[3.23, -0.05, 0], [0.05, 3.23, 0], [0, 0, 2.34]]}, {"site": "O1", "mean": -1.91, "tensor": [[-2.18, -0.04, 0.25], [0.03, -1.63, 0.31], [0.27, 0.44, -1.91]]}, {"site": "O2", "mean": -1.95, "tensor": [[-2.03, -0.1, 0.53], [0.02, -1.87, -0.06], [0.5, -0.19, -1.95]]}], "infrared_active_frequencies_cm-1": [312, 371, 378, 393, 413, 429, 445, 491, 527, 552, 558, 590, 595, 635, 654, 688, 732, 750], "permittivity_that_each_adds": [0.07, 0.33, 0.03, 0.32, 0.02, 0.88, 0.5, 0.38, 0.1, 0.33, 0.08, 1.73, 0.48, 0.0, 0.32, 0.01, 0.0, 0.0], "other_optical_frequencies_cm-1": [], "highest_polar_longitudinal_frequency_cm-1": 844}, "structure": {"cell": {"a": 4.764, "c": 12.998}, "sites": [["Co", "3a", 0, 0, 0], ["Al", "3a", 0, 0, 0.199], ["Al", "3a", 0, 0, 0.4934], ["Al", "3a", 0, 0, 0.6947], ["O", "9b", 0.0267, 0.6692, 0.7626], ["O", "9b", 0.0315, 0.3612, 0.2616]], "relaxed_in": "r²SCAN+U (U = 2.3 eV on Co)", "starting_structure": "a calculated one, made by putting other elements into a structure from the Materials Project or the Crystallography Open Database and relaxing it with the learned potential PET-OMat"}, "ground_state": {"method": "r²SCAN+U", "program": "dft", "energy_above_hull_meV_per_atom": 23, "magnetic_order": "none"}, "notes_on_the_results": {"notes": ["The k-mesh may be coarse for the vibrations. It wasn't refined further, since a small error in their forces would change the static permittivity by under 4%.", "Of the 5.59 that the ions add to the mean permittivity, 1.73 comes from the vibration at 590 cm⁻¹ (kinetic energy 75% O and 15% Al), 0.88 from that at 429 cm⁻¹ (71% O, 15% Co and 14% Al) and 0.50 from that at 445 cm⁻¹ (68% O and 29% Al). The lowest vibration that adds 0.1 or more is at 371 cm⁻¹ (50% Al, 35% Co and 14% O), and adds 0.33. The polar vibrations' mean frequency, weighted by what each adds and taken over inverse squares, is 495 cm⁻¹.", "The lowest optical vibration's kinetic energy is 73% Al and 24% Co, and the highest one's 98% O."]}, "run_times": {"this_property": ["r²SCAN+U DFPT Γ-point phonons, permittivity and Born charges with their ground state (10 atoms, 100 k-points, further k-points of its own for the field's response): 19 s on 16 vCPUs (AMD EPYC)."]}}